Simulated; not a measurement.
{"formula": "Pb4ZrTi3O12", "space_group": "I4mm", "property": "phonon spectrum", "method": {"name": "harmonic phonons by finite displacements in r²SCAN", "program": "The DFT code for the forces and phonopy 4.13 for the interpolation, with our own scripts for the force constants and sums", "known_error": "In our tests of r²SCAN on insulators without moments, the highest optical frequency at Γ, without any longitudinal shift, was typically 1.3% from the measured one (91 crystals) and the entropy at 298 K 1.2% (62), with nine in ten within about 6 and 4%, but one soft polar mode was 30% too low."}, "notes": ["The force constants are from frozen waves at 4 distinct wavevectors, on a superlattice that is at least 14 Å across.", "The LO–TO splitting is from Born charges and ε∞ found by perturbation theory with r²SCAN.", "The optical frequencies at Γ are without the shift of the longitudinal modes.", "The sums over the modes are given whether or not the crystal survives to each temperature, and leave out anharmonicity and thermal expansion.", "An instability between the calculated wavevectors could be missed, as could a weak one to a uniform strain.", "The Debye temperature is that of a Debye spectrum with the same mean frequency, and can lie far from the usual one, which rests on the sound waves.", "The dispersion's lines are in the reciprocal axes of the conventional cell, and run from Γ up to the wave that doubles the primitive cell. A point with * is interpolated, which is least sure for the lowest branches, and can make a real mode imaginary. At ζ = 0 the longitudinal modes have their shift for that direction.", "Wavevectors q are in the reciprocal axes of the conventional cell.", "The vibrations are calculated without spin–orbit coupling, which can shift them with such heavy atoms.", "The remaining notes are on the crystal's structure and ground state.", "The gap in r²SCAN is typically 20 to 30% too narrow, by our tests."], "values": {"has_imaginary_modes": false, "highest_frequency_cm-1": 859, "optical_frequencies_at_gamma_cm-1": [49, 58, 59, 59, 60, 62, 69, 69, 77, 77, 79, 106, 106, 118, 155, 155, 159, 168, 185, 195, 195, 208, 208, 227, 259, 259, 274, 274, 286, 286, 287, 299, 299, 316, 320, 322, 346, 372, 387, 387, 415, 415, 418, 418, 450, 452, 452, 467, 534, 534, 560, 612, 647, 713, 760, 798, 830], "highest_longitudinal_frequency_at_gamma_cm-1": 835, "frequencies_at_zone_boundary_cm-1": {"q = (0, 0, 1)": [44, 44, 48, 57, 65, 65, 71, 71, 91, 97, 101, 107, 117, 130, 130, 146, 146, 151, 151, 152, 175, 176, 178, 178, 205, 239, 239, 259, 259, 264, 264, 282, 282, 298, 306, 317, 317, 322, 325, 325, 338, 359, 386, 386, 430, 447, 456, 456, 461, 489, 489, 535, 535, 565, 628, 669, 714, 739, 812, 859], "q = (1/2, 0, 1/2)": [45, 45, 47, 48, 57, 63, 67, 72, 73, 77, 81, 88, 131, 135, 140, 145, 154, 164, 167, 179, 193, 195, 202, 205, 209, 214, 220, 244, 262, 263, 273, 279, 296, 301, 302, 314, 317, 325, 332, 338, 343, 361, 372, 383, 416, 436, 444, 451, 458, 462, 482, 533, 562, 601, 640, 654, 743, 798, 812, 817], "q = (1/2, 1/2, 0)": [51, 51, 54, 54, 55, 60, 65, 68, 74, 75, 76, 85, 124, 129, 143, 148, 161, 164, 175, 178, 194, 199, 213, 216, 221, 230, 237, 242, 259, 260, 262, 278, 287, 297, 300, 316, 320, 335, 337, 339, 364, 364, 378, 382, 390, 390, 441, 460, 465, 467, 470, 553, 562, 606, 645, 683, 736, 749, 806, 843]}, "dispersion_cm-1": {"(ζ, 0, 0)": {"ζ = 0": [0, 0, 0, 49, 58, 59, 59, 60, 62, 69, 70, 77, 79, 106, 106, 115, 118, 155, 159, 164, 168, 185, 195, 195, 208, 227, 259, 259, 271, 274, 286, 286, 287, 299, 299, 316, 320, 322, 346, 372, 381, 387, 398, 415, 417, 418, 436, 450, 452, 460, 467, 534, 560, 612, 647, 685, 713, 760, 798, 830], "ζ = 1/2*": [44, 47, 52, 55, 56, 62, 63, 72, 74, 80, 81, 84, 115, 135, 143, 154, 154, 160, 183, 190, 191, 194, 198, 203, 205, 221, 233, 242, 259, 271, 275, 276, 294, 297, 300, 309, 316, 322, 334, 338, 346, 364, 378, 395, 409, 421, 439, 453, 460, 478, 484, 534, 563, 597, 643, 683, 722, 750, 805, 844], "ζ = 1": [44, 44, 48, 57, 65, 65, 71, 71, 91, 97, 101, 107, 117, 130, 130, 146, 146, 151, 151, 152, 175, 176, 178, 178, 205, 239, 239, 259, 259, 264, 264, 282, 282, 298, 306, 317, 317, 322, 325, 325, 338, 359, 386, 386, 430, 447, 456, 456, 461, 489, 489, 535, 535, 565, 628, 669, 714, 739, 812, 859]}, "(ζ, ζ, 0)": {"ζ = 0": [0, 0, 0, 49, 58, 59, 59, 60, 62, 69, 70, 77, 79, 106, 106, 115, 118, 155, 159, 164, 168, 185, 195, 195, 208, 227, 259, 259, 271, 274, 286, 286, 287, 299, 299, 316, 320, 322, 346, 372, 381, 387, 398, 415, 417, 418, 436, 450, 452, 460, 467, 534, 560, 612, 647, 685, 713, 760, 798, 830], "ζ = 1/4*": [36, 40, 49, 56, 57, 58, 60, 66, 70, 72, 75, 76, 99, 122, 129, 134, 142, 166, 167, 177, 194, 198, 206, 208, 215, 217, 229, 248, 259, 267, 276, 281, 288, 293, 295, 317, 317, 332, 343, 363, 368, 378, 388, 400, 403, 403, 440, 444, 463, 469, 470, 543, 562, 609, 646, 686, 719, 757, 802, 837], "ζ = 1/2": [51, 51, 54, 54, 55, 60, 65, 68, 74, 75, 76, 85, 124, 129, 143, 148, 161, 164, 175, 178, 194, 199, 213, 216, 221, 230, 237, 242, 259, 260, 262, 278, 287, 297, 300, 316, 320, 335, 337, 339, 364, 364, 378, 382, 390, 390, 441, 460, 465, 467, 470, 553, 562, 606, 645, 683, 736, 749, 806, 843]}, "(0, 0, ζ)": {"ζ = 0": [0, 0, 0, 49, 58, 59, 59, 61, 62, 69, 69, 77, 77, 79, 106, 106, 118, 155, 155, 168, 171, 195, 195, 208, 208, 208, 232, 259, 259, 274, 274, 286, 286, 287, 299, 299, 316, 321, 322, 346, 387, 387, 415, 415, 418, 418, 450, 452, 452, 458, 467, 534, 534, 566, 628, 647, 759, 782, 830, 835], "ζ = 1/2*": [37, 37, 49, 57, 63, 63, 69, 69, 76, 82, 85, 86, 112, 112, 118, 143, 143, 155, 158, 158, 162, 177, 177, 196, 204, 204, 205, 262, 262, 271, 271, 285, 285, 292, 312, 313, 313, 322, 342, 342, 355, 355, 391, 391, 448, 449, 453, 453, 461, 468, 468, 534, 534, 565, 640, 650, 739, 796, 802, 844], "ζ = 1": [44, 44, 48, 57, 65, 65, 71, 71, 91, 97, 101, 107, 117, 130, 130, 146, 146, 151, 151, 152, 175, 176, 178, 178, 205, 239, 239, 259, 259, 264, 264, 282, 282, 298, 306, 317, 317, 322, 325, 325, 338, 359, 386, 386, 430, 447, 456, 456, 461, 489, 489, 535, 535, 565, 628, 669, 714, 739, 812, 859]}}, "density_of_states": {"bin_width_cm-1": 50, "percent_of_modes": [4, 16, 7, 10, 9, 11, 11, 6, 6, 6, 2, 3, 3, 1, 2, 2, 3, 0]}, "mean_frequency_cm-1": 300, "mean_frequency_by_element_cm-1": {"Pb": 75, "Zr": 227, "Ti": 317, "O": 377}, "debye_temperature_of_the_mean_frequency_K": 576, "widest_gap_cm-1": 44, "branch_groups": [{"branches": 51, "range_cm-1": [0, 489], "kinetic_energy_percent": {"O": 55, "Pb": 23, "Ti": 16}}, {"branches": 3, "range_cm-1": [533, 613], "kinetic_energy_percent": {"O": 89}}, {"branches": 2, "range_cm-1": [628, 687], "kinetic_energy_percent": {"O": 83, "Ti": 15}}, {"branches": 4, "range_cm-1": [713, 859], "kinetic_energy_percent": {"O": 86, "Ti": 13}}], "zero_point_energy_meV_per_atom": 55.8, "vibrational_free_energy_meV_per_atom": {"50 K": 55, "100 K": 52, "200 K": 39, "298 K": 16, "600 K": -89, "1000 K": -286}, "vibrational_entropy_J_per_K_mol_atoms": {"50 K": 3.1, "100 K": 8.3, "200 K": 17.8, "298 K": 25.3, "600 K": 40.8, "1000 K": 53.1}, "isochoric_heat_capacity_J_per_K_mol_atoms": {"50 K": 5.1, "100 K": 10.3, "200 K": 17.1, "298 K": 20.3, "600 K": 23.5, "1000 K": 24.4}, "isochoric_specific_heat_at_298_K_J_per_g_K": 0.323, "mean_on_site_force_constant_N_per_m": {"Pb": 98, "Zr": 363, "Ti": 373, "O": 169}, "rms_displacement_along_one_axis_at_298_K_Å": {"Pb": 0.098, "Zr": 0.067, "Ti": 0.072, "O": 0.094}, "rms_displacement_along_one_axis_at_0_K_Å": {"Pb": 0.036, "Zr": 0.033, "Ti": 0.04, "O": 0.061}, "rms_displacement_by_axis_at_298_K_Å": {"Pb": {"c": 0.088, "perpendicular to c": 0.103}, "Zr": {"c": 0.08, "perpendicular to c": 0.06}, "Ti": {"c": 0.078, "perpendicular to c": 0.068}, "O": {"c": 0.097, "perpendicular to c": 0.093}}}, "structure": {"cell": {"a": 7.869, "c": 8.669}, "sites": [["Pb", "8c", 0.241, 0.241, 0], ["Zr", "2a", 0, 0, 0.2853], ["Ti", "2a", 0, 0, 0.7703], ["Ti", "4b", 0, 0.5, 0.2744], ["O", "2a", 0, 0, 0.0594], ["O", "2a", 0, 0, 0.5675], ["O", "4b", 0, 0.5, 0.0734], ["O", "8d", 0.2482, 0, 0.8185], ["O", "8d", 0.2601, 0, 0.3261]], "relaxed_in": "r²SCAN", "starting_structure": "an ordered model of a disordered alloy, made by putting other elements into a structure from the Materials Project or the Crystallography Open Database and relaxing it with the learned potential PET-OMat"}, "ground_state": {"method": "r²SCAN", "program": "dft", "energy_above_hull_meV_per_atom": 17, "magnetic_order": "none"}, "notes_on_the_results": {"notes": ["The zone's boundary is listed only where a wave doubles the cell. The softest mode there has 96% of its kinetic energy on Pb, and moves the atoms mostly perpendicular to c. Pb moves furthest."]}, "run_times": {"this_property": ["r²SCAN single point (20 atoms, 128 k-points): 32 s on 4 vCPUs (AMD EPYC).", "r²SCAN single point, 90 runs: from 14 s (20 atoms, 128 k-points) to 59 s (40 atoms, 64 k-points) on 16 vCPUs, summing to 58 min.", "r²SCAN DFPT permittivity and Born charges with their ground state (20 atoms, 75 k-points, further k-points of its own for the field's response): 24 s on 16 vCPUs (AMD EPYC).", "phonopy, phonon spectrum and thermal properties from given force constants (20 atoms): 6 s on 4 vCPUs (AMD EPYC).", "phonopy, phonon density of states from given force constants (20 atoms): 3 s on 4 vCPUs (AMD EPYC).", "phonopy, phonon dispersion from given force constants (20 atoms): 1 s on 4 vCPUs (AMD EPYC).", "Together these used 16 vCPU-hours."]}}